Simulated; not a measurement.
{"material": "amorphous Nd₂O₃ on Si", "family": "amorphous insulators on silicon, germanium and other cubic channels", "design": {"channel": "Si", "host": "Nd", "guest": null, "share": 0.5, "nitrogen": 0}, "what": "one periodic stack of amorphous Nd₂O₃ and Si(001), with two interfaces", "formula": "Nd42O79Si88", "method": "A stack is periodic, with two abrupt interfaces on Si(001), and has no native oxide, interlayer, hydrogen or fixed charge. The insulator has just enough extra anions to take the electrons of the faces' cut bonds. The insulator was melted and quenched between the faces by the learned potential PET-MAD, with every mass set to 25 u, under restraints that keep the channel whole, its back bonds free of anions, the anions apart and the film unpolarised. Then r²SCAN relaxed it for up to about eight steps at one k-point, with the channel's inner planes held, and lined up the two sides by the potentials at their atoms. The insulator's edges are medians over 6 cells of the glass alone, which PET-MAD quenched and r²SCAN relaxed. They are from PBE0 with 1/ε∞ of exact exchange, in one snapshot of PET-MAD's zero-point and 300 K vibrations. The channel's edges are HSE06's at r²SCAN's lattice, with the valence edge raised as spin–orbit coupling raises r²SCAN's. The code is our DFT code, but for the channel's lattice and spin–orbit shift and the glass's ε∞, which are VASP's.", "check_against_measurements": {"summary": "This method failed its check, against internal photoemission from one group on 12 channels and photoemission from seven groups on silicon. Between channels, a change in the insulator's conduction edge over the channel's valence edge was 0.68 eV off (root mean square), where 0.5 was allowed and predicting no change gives 0.70. A change of insulator was 0.69 eV off for electrons, against 0.64, and 0.87 for holes, against 0.92. Without silica, both were about twice as far off as predicting no change. Against internal photoemission, the conduction edges of insulators other than silica lay 0.5 eV too low on silicon, on average, and 0.5 eV too high on germanium. Barriers for holes were 0.7 eV too high on average, and Al₂O₃'s and HfO₂'s on silicon 0.9 to 2.3 eV too high. Nine of the alloy channels weren't compared, SiGe among them. The channel's gap, which the barrier for electrons subtracts, is unchecked, as are the density, the permittivity and the bonds.", "properties": {}}, "known_limit": "Where our DFT code holds a lanthanide's 4f shell in the core, it uses pslibrary's PAW files with an added f projector. That projector was set by agreement with VASP, so a repeat in VASP isn't wholly independent.", "caveats": ["The potential feels no long-range field, and it sets where the ions near the interface end up, and so the interface's dipole. Melting eight pairs again in r²SCAN moved their mean barriers by up to 0.7 eV, and the standard errors leave that out.", "A stack has a gap if r²SCAN gives it over 0.3 eV at its one k-point. The others are averaged in, and the mean is unsound if they are the majority.", "The learned potential treated Nd as La. DFT has Nd with its 4f shell in the core, so the edges leave out any 4f levels.", "By our own rule, a cell is partly crystallised if its cations' strongest Bragg peak is over half a perfect crystal's. Glassy ones have 0.15 to 0.4 of it, and some lie between.", "The hybrid's gaps of these glasses can miss those of real films by about 2 eV either way. Silica's is 9.9 eV against a measured 8.9 (Afanas'ev and Stesmans, 2000)."], "this_stack": {"electron_barrier_ev": 1.748, "hole_barrier_ev": 2.088, "r2scan_gap_at_one_k_point_ev": 1.167}, "mean_of_all_stacks": {"electron_barrier_ev": 1.434, "hole_barrier_ev": 2.401, "percent_with_a_gap": 100.0}, "partly_crystallised": false, "strongest_bragg_peak_of_the_cations": 0.232, "mean_atom_of_the_channel_faces": {"bonds_to_insulator_anions": 2.0, "bonds_to_insulator_cations": 0.0, "bonds_along_the_face": 0.0, "share_with_under_four_bonds": 0.0}, "largest_force_left_ev_angstrom": 0.091, "quench_ps": 13.8, "structure_from_learned_potential": {"lattice_angstrom": [[10.88, 0.0, 0.0], [0.0, 10.88, 0.0], [0.0, 0.0, 33.242]], "sites_fractional": [["Si", 0.9668, 0.9726, 0.4133], ["Si", 0.2656, 0.2667, 0.4093], ["Si", 0.0223, 0.5106, 0.4042], ["Si", 0.2312, 0.7302, 0.4064], ["Si", 0.5149, 0.0265, 0.4095], ["Si", 0.7262, 0.2269, 0.4133], ["Si", 0.4643, 0.4797, 0.4139], ["Si", 0.763, 0.7655, 0.4078], ["Si", 0.1292, 0.3696, 0.3659], ["Si", 0.3768, 0.1309, 0.368], ["Si", 0.1199, 0.879, 0.3705], ["Si", 0.3759, 0.6225, 0.3684], ["Si", 0.6197, 0.3761, 0.3735], ["Si", 0.8696, 0.1217, 0.3713], ["Si", 0.6235, 0.8801, 0.3691], ["Si", 0.8734, 0.6235, 0.3679], ["Si", 0.9966, 0.2449, 0.3283], ["Si", 0.2492, 0.0016, 0.3288], ["Si", 0.9999, 0.7511, 0.3276], ["Si", 0.2509, 0.5, 0.3263], ["Si", 0.502, 0.254, 0.3277], ["Si", 0.7494, 0.0006, 0.3274], ["Si", 0.5014, 0.7506, 0.3283], ["Si", 0.7454, 0.4972, 0.329], ["Si", 0.125, 0.125, 0.2864], ["Si", 0.375, 0.375, 0.2864], ["Si", 0.125, 0.625, 0.2864], ["Si", 0.375, 0.875, 0.2864], ["Si", 0.625, 0.125, 0.2864], ["Si", 0.875, 0.375, 0.2864], ["Si", 0.625, 0.625, 0.2864], ["Si", 0.875, 0.875, 0.2864], ["Si", 0.0, 0.0, 0.2455], ["Si", 0.25, 0.25, 0.2455], ["Si", 0.0, 0.5, 0.2455], ["Si", 0.25, 0.75, 0.2455], ["Si", 0.5, 0.0, 0.2455], ["Si", 0.75, 0.25, 0.2455], ["Si", 0.5, 0.5, 0.2455], ["Si", 0.75, 0.75, 0.2455], ["Si", 0.125, 0.375, 0.2046], ["Si", 0.375, 0.125, 0.2046], ["Si", 0.125, 0.875, 0.2046], ["Si", 0.375, 0.625, 0.2046], ["Si", 0.625, 0.375, 0.2046], ["Si", 0.875, 0.125, 0.2046], ["Si", 0.625, 0.875, 0.2046], ["Si", 0.875, 0.625, 0.2046], ["Si", 0.0, 0.25, 0.1636], ["Si", 0.25, 0.0, 0.1636], ["Si", 0.0, 0.75, 0.1636], ["Si", 0.25, 0.5, 0.1636], ["Si", 0.5, 0.25, 0.1636], ["Si", 0.75, 0.0, 0.1636], ["Si", 0.5, 0.75, 0.1636], ["Si", 0.75, 0.5, 0.1636], ["Si", 0.125, 0.125, 0.1227], ["Si", 0.375, 0.375, 0.1227], ["Si", 0.125, 0.625, 0.1227], ["Si", 0.375, 0.875, 0.1227], ["Si", 0.625, 0.125, 0.1227], ["Si", 0.875, 0.375, 0.1227], ["Si", 0.625, 0.625, 0.1227], ["Si", 0.875, 0.875, 0.1227], ["Si", 0.0026, 0.9964, 0.0811], ["Si", 0.254, 0.2466, 0.0804], ["Si", 0.0058, 0.4941, 0.0828], ["Si", 0.2517, 0.7496, 0.0822], ["Si", 0.5044, 0.9955, 0.0814], ["Si", 0.7492, 0.2484, 0.0832], ["Si", 0.5011, 0.4982, 0.0807], ["Si", 0.7505, 0.7488, 0.0807], ["Si", 0.1299, 0.3733, 0.0393], ["Si", 0.3809, 0.1181, 0.0397], ["Si", 0.1295, 0.8713, 0.0395], ["Si", 0.3778, 0.6281, 0.0407], ["Si", 0.6258, 0.3678, 0.0407], ["Si", 0.8686, 0.1191, 0.0429], ["Si", 0.6262, 0.8716, 0.0379], ["Si", 0.878, 0.615, 0.0434], ["Si", 0.979, 0.2562, 0.0042], ["Si", 0.281, 0.9705, 0.9987], ["Si", 0.0162, 0.7217, 0.0035], ["Si", 0.2345, 0.5287, 0.9998], ["Si", 0.5229, 0.2256, 0.9985], ["Si", 0.7303, 0.0191, 0.998], ["Si", 0.4857, 0.7618, 0.9967], ["Si", 0.7775, 0.4683, 0.0031], ["Nd", 0.7896, 0.2696, 0.7978], ["Nd", 0.4519, 0.541, 0.6961], ["Nd", 0.9057, 0.6233, 0.8278], ["O", 0.2317, 0.029, 0.9569], ["O", 0.3793, 0.9279, 0.6119], ["Nd", 0.7594, 0.5045, 0.4721], ["Nd", 0.1461, 0.6016, 0.9021], ["O", 0.5129, 0.0389, 0.8705], ["Nd", 0.7703, 0.4386, 0.6696], ["O", 0.9714, 0.7785, 0.7837], ["O", 0.3761, 0.9035, 0.5265], ["O", 0.6539, 0.6157, 0.6892], ["O", 0.1287, 0.1442, 0.5261], ["O", 0.8828, 0.6187, 0.5098], ["Nd", 0.5194, 0.8728, 0.6741], ["O", 0.2485, 0.2678, 0.8098], ["O", 0.1521, 0.5234, 0.7205], ["O", 0.6932, 0.7022, 0.4454], ["O", 0.7703, 0.2731, 0.7286], ["O", 0.1868, 0.5761, 0.5409], ["O", 0.3816, 0.866, 0.9837], ["Nd", 0.554, 0.5565, 0.8175], ["O", 0.931, 0.6937, 0.6796], ["O", 0.8697, 0.7639, 0.5731], ["O", 0.1215, 0.6234, 0.9856], ["O", 0.7749, 0.4997, 0.6015], ["O", 0.8188, 0.8396, 0.8689], ["O", 0.5421, 0.2014, 0.5718], ["O", 0.7364, 0.0652, 0.8181], ["Nd", 0.2206, 0.0068, 0.6576], ["O", 0.1303, 0.804, 0.6279], ["Nd", 0.873, 0.9046, 0.5182], ["Nd", 0.8959, 0.132, 0.6913], ["O", 0.6533, 0.8483, 0.5231], ["Nd", 0.083, 0.2372, 0.8519], ["O", 0.3493, 0.4399, 0.6415], ["Nd", 0.2675, 0.7751, 0.5739], ["Nd", 0.2256, 0.998, 0.486], ["O", 0.9339, 0.5981, 0.8994], ["Nd", 0.2229, 0.7771, 0.7944], ["O", 0.8515, 0.092, 0.5452], ["Nd", 0.8991, 0.8543, 0.634], ["O", 0.3617, 0.3738, 0.4278], ["O", 0.8695, 0.8602, 0.4273], ["O", 0.4625, 0.2867, 0.9588], ["Nd", 0.4287, 0.467, 0.5216], ["O", 0.0353, 0.3973, 0.6246], ["Nd", 0.9377, 0.9598, 0.8204], ["O", 0.1049, 0.8434, 0.5218], ["O", 0.2334, 0.1917, 0.6246], ["O", 0.6307, 0.4549, 0.5278], ["Nd", 0.213, 0.0992, 0.7636], ["O", 0.1473, 0.8226, 0.9031], ["O", 0.2056, 0.8954, 0.731], ["Nd", 0.6753, 0.6737, 0.5714], ["Nd", 0.0379, 0.1945, 0.5878], ["Nd", 0.018, 0.9658, 0.9365], ["O", 0.8162, 0.2422, 0.6325], ["Nd", 0.7415, 0.284, 0.568], ["O", 0.1392, 0.6019, 0.8307], ["Nd", 0.4447, 0.2387, 0.8445], ["O", 0.4985, 0.5389, 0.458], ["O", 0.9444, 0.7777, 0.9655], ["O", 0.8811, 0.3633, 0.9877], ["O", 0.5961, 0.8564, 0.7413], ["O", 0.4251, 0.4491, 0.8678], ["Nd", 0.713, 0.0745, 0.8913], ["Nd", 0.4425, 0.2514, 0.6315], ["Nd", 0.1783, 0.357, 0.6741], ["O", 0.6277, 0.1243, 0.9835], ["O", 0.3533, 0.3421, 0.7276], ["Nd", 0.5303, 0.2276, 0.7326], ["O", 0.092, 0.3788, 0.9079], ["Nd", 0.7627, 0.7264, 0.9233], ["O", 0.2689, 0.7674, 0.4524], ["O", 0.6674, 0.5774, 0.881], ["O", 0.7317, 0.515, 0.9592], ["Nd", 0.9998, 0.2433, 0.4812], ["O", 0.6892, 0.2789, 0.8857], ["O", 0.9478, 0.0849, 0.8831], ["O", 0.1162, 0.1638, 0.7048], ["O", 0.8139, 0.9422, 0.6937], ["O", 0.5767, 0.3591, 0.6755], ["O", 0.3667, 0.7259, 0.6759], ["Nd", 0.7831, 0.7466, 0.7305], ["O", 0.7848, 0.2823, 0.4544], ["Nd", 0.3113, 0.9487, 0.8835], ["O", 0.6401, 0.8442, 0.6145], ["Nd", 0.4977, 0.7808, 0.4781], ["O", 0.4586, 0.6532, 0.5404], ["Nd", 0.5355, 0.9809, 0.5674], ["O", 0.3892, 0.5989, 0.7714], ["O", 0.7385, 0.6098, 0.7866], ["Nd", 0.5551, 0.9342, 0.8033], ["O", 0.2933, 0.4905, 0.9564], ["O", 0.623, 0.1221, 0.4252], ["O", 0.9395, 0.3533, 0.54], ["O", 0.4443, 0.9717, 0.4482], ["O", 0.9142, 0.3939, 0.838], ["Nd", 0.8579, 0.3989, 0.9072], ["Nd", 0.2412, 0.4578, 0.7793], ["O", 0.786, 0.9713, 0.9553], ["Nd", 0.1463, 0.7142, 0.6917], ["O", 0.4375, 0.0986, 0.7842], ["Nd", 0.234, 0.2646, 0.9463], ["O", 0.0045, 0.0223, 0.4578], ["O", 0.9839, 0.4623, 0.449], ["O", 0.1989, 0.2026, 0.447], ["O", 0.0123, 0.0388, 0.6358], ["O", 0.032, 0.1823, 0.966], ["O", 0.574, 0.3451, 0.7966], ["O", 0.2667, 0.1678, 0.8875], ["O", 0.9907, 0.1526, 0.7913], ["O", 0.1722, 0.9688, 0.823], ["Nd", 0.0858, 0.6555, 0.4887], ["O", 0.5407, 0.7, 0.9564], ["Nd", 0.9783, 0.5343, 0.5778], ["Nd", 0.5227, 0.4869, 0.9265], ["O", 0.1252, 0.6205, 0.4157], ["O", 0.3951, 0.8156, 0.8333], ["O", 0.4422, 0.0874, 0.6818]]}, "structure_after_r2scan": {"lattice_angstrom": [[10.88, 0.0, 0.0], [0.0, 10.88, 0.0], [0.0, 0.0, 33.242]], "sites_fractional": [["Si", 0.9659, 0.975, 0.4141], ["Si", 0.2624, 0.2662, 0.4099], ["Si", 0.0253, 0.5119, 0.407], ["Si", 0.2321, 0.7321, 0.408], ["Si", 0.5166, 0.028, 0.4106], ["Si", 0.7265, 0.2319, 0.4128], ["Si", 0.4629, 0.4803, 0.4142], ["Si", 0.7611, 0.7672, 0.4092], ["Si", 0.1279, 0.3718, 0.3666], ["Si", 0.3758, 0.1299, 0.369], ["Si", 0.119, 0.8789, 0.3715], ["Si", 0.3746, 0.6241, 0.3689], ["Si", 0.6181, 0.3777, 0.3732], ["Si", 0.869, 0.1233, 0.3715], ["Si", 0.6234, 0.881, 0.3695], ["Si", 0.874, 0.6239, 0.3698], ["Si", 0.9968, 0.2458, 0.3284], ["Si", 0.2489, 0.001, 0.3291], ["Si", 0.9998, 0.7505, 0.3282], ["Si", 0.2506, 0.5004, 0.3265], ["Si", 0.5006, 0.2532, 0.3279], ["Si", 0.7497, 0.0006, 0.3274], ["Si", 0.5015, 0.7509, 0.3284], ["Si", 0.7463, 0.4983, 0.3294], ["Si", 0.125, 0.125, 0.2864], ["Si", 0.375, 0.375, 0.2864], ["Si", 0.125, 0.625, 0.2864], ["Si", 0.375, 0.875, 0.2864], ["Si", 0.625, 0.125, 0.2864], ["Si", 0.875, 0.375, 0.2864], ["Si", 0.625, 0.625, 0.2864], ["Si", 0.875, 0.875, 0.2864], ["Si", 0.0, 0.0, 0.2455], ["Si", 0.25, 0.25, 0.2455], ["Si", 0.0, 0.5, 0.2455], ["Si", 0.25, 0.75, 0.2455], ["Si", 0.5, 0.0, 0.2455], ["Si", 0.75, 0.25, 0.2455], ["Si", 0.5, 0.5, 0.2455], ["Si", 0.75, 0.75, 0.2455], ["Si", 0.125, 0.375, 0.2046], ["Si", 0.375, 0.125, 0.2046], ["Si", 0.125, 0.875, 0.2046], ["Si", 0.375, 0.625, 0.2046], ["Si", 0.625, 0.375, 0.2046], ["Si", 0.875, 0.125, 0.2046], ["Si", 0.625, 0.875, 0.2046], ["Si", 0.875, 0.625, 0.2046], ["Si", 0.0, 0.25, 0.1636], ["Si", 0.25, 0.0, 0.1636], ["Si", 0.0, 0.75, 0.1636], ["Si", 0.25, 0.5, 0.1636], ["Si", 0.5, 0.25, 0.1636], ["Si", 0.75, 0.0, 0.1636], ["Si", 0.5, 0.75, 0.1636], ["Si", 0.75, 0.5, 0.1636], ["Si", 0.125, 0.125, 0.1227], ["Si", 0.375, 0.375, 0.1227], ["Si", 0.125, 0.625, 0.1227], ["Si", 0.375, 0.875, 0.1227], ["Si", 0.625, 0.125, 0.1227], ["Si", 0.875, 0.375, 0.1227], ["Si", 0.625, 0.625, 0.1227], ["Si", 0.875, 0.875, 0.1227], ["Si", 0.0014, 0.9982, 0.0803], ["Si", 0.2525, 0.2483, 0.0798], ["Si", 0.005, 0.4959, 0.0824], ["Si", 0.2521, 0.75, 0.0814], ["Si", 0.5039, 0.9961, 0.0808], ["Si", 0.7488, 0.2487, 0.0824], ["Si", 0.5003, 0.4995, 0.0799], ["Si", 0.7502, 0.7498, 0.0801], ["Si", 0.1296, 0.3774, 0.0381], ["Si", 0.3794, 0.1193, 0.0391], ["Si", 0.1307, 0.8746, 0.0387], ["Si", 0.3778, 0.6297, 0.0386], ["Si", 0.6266, 0.3706, 0.0395], ["Si", 0.8673, 0.1203, 0.0409], ["Si", 0.6264, 0.8733, 0.0365], ["Si", 0.8791, 0.6183, 0.0424], ["Si", 0.9795, 0.2594, 0.0029], ["Si", 0.2815, 0.9734, 0.9961], ["Si", 0.015, 0.7291, 0.0019], ["Si", 0.2319, 0.5343, 0.9967], ["Si", 0.5187, 0.2294, 0.9979], ["Si", 0.726, 0.0227, 0.9949], ["Si", 0.4871, 0.7634, 0.9942], ["Si", 0.7798, 0.4721, 0.0014], ["Nd", 0.7975, 0.2771, 0.7924], ["Nd", 0.4558, 0.5544, 0.6966], ["Nd", 0.9007, 0.6438, 0.8289], ["O", 0.2302, 0.034, 0.9547], ["O", 0.3733, 0.9485, 0.6125], ["Nd", 0.7768, 0.5139, 0.4735], ["Nd", 0.1442, 0.6136, 0.9002], ["O", 0.5047, 0.0619, 0.8689], ["Nd", 0.7648, 0.4444, 0.6683], ["O", 0.9671, 0.7998, 0.7864], ["O", 0.3748, 0.9094, 0.5276], ["O", 0.6593, 0.6279, 0.6879], ["O", 0.1336, 0.1523, 0.5288], ["O", 0.8963, 0.6402, 0.509], ["Nd", 0.519, 0.8924, 0.6758], ["O", 0.2358, 0.2892, 0.8072], ["O", 0.171, 0.546, 0.721], ["O", 0.6911, 0.7037, 0.4468], ["O", 0.7788, 0.2886, 0.724], ["O", 0.1706, 0.6032, 0.5486], ["O", 0.3833, 0.8695, 0.9814], ["Nd", 0.5754, 0.5437, 0.8145], ["O", 0.9424, 0.7124, 0.6821], ["O", 0.8672, 0.7757, 0.5765], ["O", 0.1196, 0.6315, 0.9829], ["O", 0.7661, 0.5115, 0.601], ["O", 0.819, 0.8329, 0.8652], ["O", 0.5422, 0.2139, 0.5724], ["O", 0.7284, 0.0841, 0.8198], ["Nd", 0.2213, 0.0288, 0.6568], ["O", 0.1357, 0.8264, 0.6303], ["Nd", 0.873, 0.9079, 0.5207], ["Nd", 0.8974, 0.1447, 0.6876], ["O", 0.6539, 0.8587, 0.5256], ["Nd", 0.0755, 0.2476, 0.85], ["O", 0.3504, 0.4539, 0.6429], ["Nd", 0.2599, 0.7905, 0.5749], ["Nd", 0.223, 0.0069, 0.4884], ["O", 0.938, 0.6127, 0.9], ["Nd", 0.1948, 0.809, 0.7967], ["O", 0.8575, 0.112, 0.5383], ["Nd", 0.9167, 0.8656, 0.6364], ["O", 0.3616, 0.3724, 0.4268], ["O", 0.8656, 0.8651, 0.4279], ["O", 0.4526, 0.2934, 0.9596], ["Nd", 0.4559, 0.4676, 0.5227], ["O", 0.0341, 0.4138, 0.6265], ["Nd", 0.9208, 0.977, 0.822], ["O", 0.1033, 0.8561, 0.5222], ["O", 0.234, 0.2144, 0.625], ["O", 0.6525, 0.4509, 0.525], ["Nd", 0.1986, 0.1211, 0.7626], ["O", 0.1441, 0.8341, 0.901], ["O", 0.1984, 0.9115, 0.7323], ["Nd", 0.6703, 0.6965, 0.5778], ["Nd", 0.0446, 0.2179, 0.59], ["Nd", 0.0139, 0.9752, 0.9344], ["O", 0.821, 0.2518, 0.6303], ["Nd", 0.7467, 0.2895, 0.5671], ["O", 0.1382, 0.6177, 0.829], ["Nd", 0.4282, 0.2481, 0.8395], ["O", 0.4957, 0.5406, 0.4583], ["O", 0.9405, 0.7917, 0.9653], ["O", 0.8816, 0.3659, 0.9853], ["O", 0.6043, 0.876, 0.7414], ["O", 0.4359, 0.4507, 0.8637], ["Nd", 0.7003, 0.1024, 0.892], ["Nd", 0.4409, 0.2662, 0.6315], ["Nd", 0.1811, 0.3779, 0.6751], ["O", 0.622, 0.1278, 0.9814], ["O", 0.3502, 0.3518, 0.7272], ["Nd", 0.5235, 0.2419, 0.7313], ["O", 0.0866, 0.3869, 0.9054], ["Nd", 0.7642, 0.7314, 0.9222], ["O", 0.2723, 0.7722, 0.4534], ["O", 0.6841, 0.5776, 0.8784], ["O", 0.7369, 0.5257, 0.9582], ["Nd", 0.992, 0.2382, 0.486], ["O", 0.6773, 0.3041, 0.8991], ["O", 0.9379, 0.0962, 0.883], ["O", 0.1128, 0.1829, 0.7031], ["O", 0.8179, 0.9548, 0.6908], ["O", 0.5736, 0.3694, 0.6752], ["O", 0.3734, 0.7422, 0.6777], ["Nd", 0.7831, 0.7561, 0.729], ["O", 0.7889, 0.2918, 0.4525], ["Nd", 0.3007, 0.9693, 0.8805], ["O", 0.6269, 0.8645, 0.6157], ["Nd", 0.499, 0.7854, 0.4827], ["O", 0.4702, 0.6579, 0.5423], ["Nd", 0.527, 0.9932, 0.5686], ["O", 0.4236, 0.5885, 0.7688], ["O", 0.7515, 0.6126, 0.7829], ["Nd", 0.5419, 0.955, 0.8018], ["O", 0.2862, 0.495, 0.9529], ["O", 0.6235, 0.1269, 0.4256], ["O", 0.9402, 0.3664, 0.5405], ["O", 0.4479, 0.9722, 0.4494], ["O", 0.9067, 0.3968, 0.8374], ["Nd", 0.8633, 0.4164, 0.9058], ["Nd", 0.2527, 0.4827, 0.7798], ["O", 0.7777, 0.9787, 0.9509], ["Nd", 0.1579, 0.7353, 0.6929], ["O", 0.4233, 0.1128, 0.7809], ["Nd", 0.229, 0.2745, 0.943], ["O", 0.0058, 0.0239, 0.4586], ["O", 0.9885, 0.4607, 0.4513], ["O", 0.1935, 0.2032, 0.4475], ["O", 0.0163, 0.0559, 0.6334], ["O", 0.0363, 0.1859, 0.9651], ["O", 0.5833, 0.3397, 0.795], ["O", 0.2592, 0.182, 0.8843], ["O", 0.9836, 0.1637, 0.7889], ["O", 0.1531, 0.9963, 0.8244], ["Nd", 0.0945, 0.6668, 0.4914], ["O", 0.5468, 0.7028, 0.9543], ["Nd", 0.9688, 0.5466, 0.5783], ["Nd", 0.5407, 0.4734, 0.9215], ["O", 0.1274, 0.6222, 0.4184], ["O", 0.3782, 0.8483, 0.8294], ["O", 0.4427, 0.1034, 0.6807]]}, "definitions": "The barrier for holes is the channel's valence edge less the insulator's, and that for electrons is the insulator's conduction edge less the channel's. By our own rule, the glass's valence edge passes over one filled level for every 20 anions, which in oxides usually puts it 0.2 to 0.7 eV under the highest, and with nitrogen can put it further. Its conduction edge passes over up to as many empty levels that are spread over fewer than ten atoms.", "run_times": ["r²SCAN and HSE06 on the channel's crystal in our DFT code (8 atoms): 26 s on 16 vCPUs (Intel Xeon).", "melt, quench and vibrations of the glass with PET-MAD, 6 runs (95 atoms): 1,860 to 2,078 s each on 4 vCPUs (AMD EPYC).", "r²SCAN relaxation of the glass in our DFT code, 6 runs (95 atoms): 143 to 691 s each on 16 vCPUs (AMD EPYC, Intel Xeon).", "levels of the glass in our DFT code, once with HSE06 and twice with dielectric-dependent PBE0, 6 runs (95 atoms): 255 to 420 s each on 16 vCPUs (AMD EPYC, Intel Xeon).", "melt and quench of the insulator on the channel with PET-MAD, 10 runs (209 atoms): 491 to 1,402 s each on 16 vCPUs (AMD EPYC, Intel Xeon).", "r²SCAN relaxation of the stack in our DFT code, 10 runs (209 atoms): 142 to 438 s each on 16 vCPUs (AMD EPYC, Intel Xeon)."]}